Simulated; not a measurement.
{"formula": "La15In4Sn", "space_group": "P4/mmm", "property": "relaxed structure and formation energy", "method": {"name": "r²SCAN", "program": "dft", "known_error": "On alloys and other crystals with few anions or none in our tests, it missed measured formation enthalpies by 0.05 eV per atom and volumes by 1.5% on average. Its competing phases and elements may have used any of our builds. Put on one zero, their energies agreed within 0.13 meV per atom in nine of ten, but about one magnetic run in fifty ended in another state."}, "notes": ["A learned potential took the relaxation's first steps, and DFT finished it. No distortion of lower symmetry was looked for, except any that an order of spins or orbitals brings, so the crystal may be unstable against one.", "The hull is built from a list of measured and predicted phases of these elements, in the same method. Most of those were relaxed by a learned potential and then loosely by DFT, which in a few left the potential's cell as it was.", "The states at the Fermi level are averaged over about 0.1 eV.", "A label such as La1 counts that element's sites, in the structure's order.", "The formation energy is relative to double hcp La, tetragonal In and grey Sn.", "Our list of phases has no other structure of this formula, so none was compared.", "r²SCAN puts grey tin, the reference for Sn, about 0.1 eV per atom too far below white tin, the metal (against the real difference in Mehl et al., arXiv:2010.07168). So a metal's formation energy can be about 0.1 eV too high for each Sn atom, as our fit to measured intermetallics also finds, with a wide scatter. That changes its energy above the hull only where elemental Sn is a competing phase."], "caution": "Some of these results are doubtful; see the notes after them.", "structure": {"cell": {"a": 5.077, "c": 25.332}, "sites": [["La", "1a", 0, 0, 0], ["La", "2e", 0, 0.5, 0.5], ["La", "2g", 0, 0, 0.201], ["La", "2g", 0, 0, 0.3983], ["La", "4i", 0, 0.5, 0.0987], ["La", "4i", 0, 0.5, 0.2993], ["In", "2h", 0.5, 0.5, 0.1995], ["In", "2h", 0.5, 0.5, 0.4001], ["Sn", "1c", 0.5, 0.5, 0]], "relaxed_in": "r²SCAN", "before_relaxation": {"source": "a calculated one from the Alexandria database", "space_group": "P4/mmm", "cell": {"a": 5.06, "c": 25.274}, "sites": [["La", "1a", 0, 0, 0], ["La", "2e", 0, 0.5, 0.5], ["La", "2g", 0, 0, 0.2], ["La", "2g", 0, 0, 0.3999], ["La", "4i", 0, 0.5, 0.0985], ["La", "4i", 0, 0.5, 0.2995], ["In", "2h", 0.5, 0.5, 0.1994], ["In", "2h", 0.5, 0.5, 0.3998], ["Sn", "1c", 0.5, 0.5, 0]]}}, "values": {"formation_energy_eV_per_atom": -0.42, "energy_above_hull_meV_per_atom": 4, "cohesive_energy_eV_per_atom": 4.01, "band_gap_eV": 0.0, "states_at_fermi_level_per_eV_per_atom": 1.28, "unenhanced_sommerfeld_coefficient_mJ_per_K2_per_mol_of_atoms": 3.02, "density_g_per_cm3": 6.77, "volume_Å3_per_atom": 32.65, "magnetic_order": "ferrimagnetic", "kind_of_order_is_decided_in_this_method": false, "net_moment_μB_per_formula_unit": 1.25, "dimensions_of_bonding": 3, "is_polar": false, "nearest_neighbours_Å": {"La–La": 3.56, "La–Sn": 3.56, "La–In": 3.58}, "neighbours": {"La1": "8 La at 3.56 Å and 4 Sn at 3.59 Å [cuboctahedron]", "La2, La3 and La4": "4 In at 3.59 Å and 8 La at 3.56 to 3.63 Å [cuboctahedron]", "La5": "8 La (2 at 3.56, 4 at 3.59 and 2 at 3.63 Å), 2 Sn at 3.56 Å and 2 In at 3.60 Å [cuboctahedron]", "La6": "8 La (2 at 3.56, 2 at 3.57 and 4 at 3.59 Å) and 4 In (2 at 3.58 and 2 at 3.60 Å) [cuboctahedron]", "In1 and In2": "12 La at 3.58 to 3.60 Å [cuboctahedron]", "Sn": "12 La (8 at 3.56 and 4 at 3.59 Å) [cuboctahedron]"}, "lowest_mixture_of_other_formulas": [{"formula": "La3In", "space_group": "P6_3/mmc", "share_of_atoms": 0.8, "formation_energy_eV_per_atom": -0.392, "structure_is_by_analogy": true}, {"formula": "La3Sn", "space_group": "Pm-3m", "share_of_atoms": 0.2, "formation_energy_eV_per_atom": -0.556, "structure_is_from": "the Materials Project"}], "energy_above_that_mixture_meV_per_atom": 4}, "notes_on_the_results": {"notes": ["The La₃In in the mixture lies 6 meV per atom below a measured form, which is in space group Pm-3m (COD 1538828).", "The relaxed crystal is itself among the listed phases, one from Alexandria.", "The magnetic order is undecided, since the lowest states are too close to rank with confidence. DFT often gives a metal weak moments that the real one lacks, so this one's may not be real.", "Its bands and formation energy have no values with spin–orbit coupling, since the further runs for that didn't find the crystal's magnetic state again. Those runs have no gap, with the coupling or without it."]}, "run_times": {"relaxation_and_ground_state": ["The learned potential PET-MAD, first guess at the structure, which DFT may not use (20 atoms): 10 s on 4 vCPUs (AMD EPYC).", "r²SCAN single point, 2 runs (20 atoms): 31 s (50 k-points, light settings) and 3.6 min (25 k-points, spin-polarised) on 4 vCPUs (Intel Xeon).", "r²SCAN single point, 80 runs: from 18 s (20 atoms, 50 k-points, spin-polarised, light settings) to 10 min (40 atoms, 50 k-points, spin-polarised, light settings) on 16 vCPUs, summing to 2.9 h.", "r²SCAN relaxation (20 atoms, 64 k-points, spin-polarised, 6 steps): 78 s on 16 vCPUs (AMD EPYC).", "r²SCAN single point with band energies (20 atoms, 507 k-points, bands at 57 k-points, spin-polarised): 5.7 min on 16 vCPUs (Intel Xeon).", "r²SCAN single point with density of states (20 atoms, 36 k-points, 288-point k-mesh for the density of states, spin-polarised): 1.9 min on 16 vCPUs (Intel Xeon).", "r²SCAN+SOC single point with density of states (20 atoms, 36 k-points, 288-point k-mesh for the density of states): 12 min on 16 vCPUs (Intel Xeon).", "Together these used 52 vCPU-hours."]}}